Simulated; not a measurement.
{"formula": "Mn2Co4GaSn", "space_group": "R-3m", "property": "magnetic ground state among collinear orders", "method": {"name": "r²SCAN", "program": "dft", "known_error": "On metals of V to Ni other than oxides and halides in our tests, it told rightly whether a magnet has a net moment or is an antiferromagnet in 82 of 96, made strong magnets' net moments 14% too large on average, and gave moments to 13 of 22 that have no magnetic order. Its competing phases and elements may have used any of our builds. Put on one zero, their energies agreed within 0.13 meV per atom in nine of ten, but about one magnetic run in fifty ended in another state."}, "notes": ["The moments are spins alone, and a site's is that within a sphere whose radius is about 0.4 of its atom's shortest bond.", "A label such as Co1 counts that element's sites, in the structure's order.", "The values with spin–orbit coupling rest on a further run, with no atom moved and the spins started along c. All the others leave it out.", "The polarisation is averaged over about 0.1 eV.", "Moments that are too large can reverse the polarisation's sign, as they do in iron.", "r²SCAN puts the magnetic metals Cr, Fe and Co too low in energy beside many of their compounds, so one that has been made can seem unstable, most of all where that element is among its competing phases.", "In our tests r²SCAN made most magnetic metals' net moments too large, a few by over half. A weak moment can be several times too large, and even a large one may not be real."], "caution": "Some of these results are doubtful; see the notes after them.", "values": {"magnetic_order": "ferromagnetic", "kind_of_order_is_decided_in_this_method": true, "net_moment_μB_per_formula_unit": 9.74, "magnetisation_T": 1.15, "site_moments_μB": {"Mn": 3.17, "Co1": 0.98, "Co2": 1.04, "Ga": -0.08, "Sn": -0.06}, "spin_polarisation_at_fermi_level_percent": 13, "with_spin_orbit": {"sizes_of_spin_moments_μB": {"Mn": 3.17, "Co": 1.02}, "net_spin_moment_μB_per_formula_unit": 9.79}, "without_it_on_the_same_k_points": {"sizes_of_spin_moments_μB": {"Mn": 3.17, "Co": 1.02}, "net_spin_moment_μB_per_formula_unit": 9.8}, "list_of_orders": [{"order": "parallel spins", "energy_meV_per_magnetic_atom": 0}, {"order": "spins opposed in all of the Co2–Mn pairs at 2.42 Å, none of the Co1–Mn pairs at 2.51 Å, none of the Co2–Mn pairs at 2.52 Å and none of the Co1–Mn pairs at 2.64 Å", "energy_meV_per_magnetic_atom": 24}, {"order": "spins opposed in none of the Co2–Mn pairs at 2.42 Å, none of the Co1–Mn pairs at 2.51 Å, none of the Co2–Mn pairs at 2.52 Å and all of the Co1–Mn pairs at 2.64 Å", "energy_meV_per_magnetic_atom": 47}]}, "structure": {"cell": {"a": 4.114, "c": 20.202}, "sites": [["Mn", "6c", 0, 0, 0.2524], ["Co", "6c", 0, 0, 0.1217], ["Co", "6c", 0, 0, 0.3724], ["Ga", "3a", 0, 0, 0], ["Sn", "3b", 0, 0, 0.5]], "relaxed_in": "r²SCAN", "starting_structure": "a guess, made by putting other elements into another crystal's structure, and relaxing or resizing it with learned potentials"}, "ground_state": {"method": "r²SCAN", "program": "dft", "energy_above_hull_meV_per_atom": 15}, "notes_on_the_results": {"notes": ["By their coarse meshes of k-points, the list's energies can be several meV off.", "This is the lowest state found from 33 collinear starts. The list's distances and energies, per Mn or Co atom, are from rougher runs with fewer k-points, on the structure relaxed from parallel spins. With the two compared states relaxed and with the full k-points, the best other state lies 10.5 meV per Mn or Co atom higher. The best other state turns over less often than the simplest orders do, as with two layers up and two down, or unevenly, as with one spin in four. Against parallel spins, the lowest of the simplest lies at +62 meV per Mn or Co atom with the full k-points. The list leaves out further states, from +76 up."]}}